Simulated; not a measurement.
{"formula": "Ba3Bi2TeO9", "space_group": "P-3c1", "property": "relaxed structure and ground state", "method": {"name": "PBE", "program": "dft", "in_general": "The crystal is relaxed with density functional theory in a plane-wave PAW code, using PBE, a GGA functional, with spin. DFT starts from a learned potential's guess (PET-MAD or PET-OMat) where that lies near the starting structure, and from the starting structure too where the guess goes far. A few collinear magnetic orders are tried wherever a moment survives, and the relaxation keeps the starting symmetry unless such an order lowers it. All this is at 0 K, for perfectly ordered crystals, without zero-point energy, spin–orbit coupling, a Hubbard U or long-range dispersion forces.", "caveats": ["Spin–orbit coupling, which is left out, may narrow this gap. In our tests on 266 insulators with bismuth, pooled over methods from PBE and r²SCAN to hybrids and G₀W₀, it took 0.45 eV off the gap in the median, and up to 1.7."]}, "values": {"volume_Å3_per_atom": 16.98, "density_g_per_cm3": 7.18, "formation_energy_eV_per_atom": -1.901, "band_gap_eV": 2.17, "least_direct_gap_eV": 2.2, "magnetic_order": "none"}, "structure": {"cell": {"a": 6.26, "c": 15.005}, "sites": [["Ba", "2a", 0, 0, 0.25], ["Ba", "4d", "1/3", "2/3", 0.0805], ["Bi", "4d", "1/3", "2/3", 0.3317], ["Te", "2b", 0, 0, 0], ["O", "6f", 0.4386, 0, 0.25], ["O", "12g", 0.0728, 0.2875, 0.9247]], "relaxed_in": "PBE", "starting_structure": "a measured one from the Crystallography Open Database", "before_relaxation": {"space_group": "P-3c1", "cell": {"a": 6.183, "c": 14.864}, "sites": [["Ba", "2a", 0, 0, 0.25], ["Ba", "4d", "1/3", "2/3", 0.081], ["Bi", "4d", "1/3", "2/3", 0.3314], ["Te", "2b", 0, 0, 0], ["O", "6f", 0.4543, 0, 0.25], ["O", "12g", 0.0866, 0.2882, 0.926]]}}, "measured": ["Measured at an unlisted temperature: a = 6.183 Å and c = 14.864 Å (Park and Woodward, International Journal of Inorganic Materials 2, 153, 2000; COD 1521722). The relaxed volume is 3.5% larger. In the measured cell, the relaxed fractional coordinates put every atom within 0.10 Å of its measured place."], "notes_on_the_results": {"notes": ["Relaxed Ba₃Bi₂TeO₉: space group P-3c1, 30 atoms in the primitive cell, 16.98 Å³ per atom, 7.18 g/cm³", "Neighbours: Ba1 has 9 O (3 at 2.75 and 6 at 3.08 Å) [3 more O at 3.51 Å]. Ba2 has 9 O (3 at 2.70 and 6 at 3.14 Å) [3 more O at 3.58 Å]. Bi has 6 O (3 at 2.22 and 3 at 2.52 Å). Te has 6 O at 1.98 Å [TeO₆ octahedron]. O1 has 2 Bi at 2.22 Å (160° apart) and 3 Ba (1 at 2.75 and 2 at 3.14 Å). O2 has 1 Te at 1.98 Å, 1 Bi at 2.52 Å and 3 Ba (1 at 2.70, 1 at 3.08 and 1 at 3.14 Å). The shortest Ba–Bi distance is 3.73 Å.", "Formation energy: −1.901 eV per atom, from bcc Ba (space group Im-3m), rhombohedral Bi (space group R-3m), trigonal Te (space group P3_121) and O₂ molecules.", "Magnetism: no moments survive from a start with parallel spins.", "Band gap (PBE): 2.17 eV, indirect, from a point near k = (0.01, 0.24, 0.11) to a point near k = (0, 0.35, 0.32). At their nearest, the two edges' k-points lie 0.15 Å⁻¹ apart. The least direct gap is 2.20 eV, at a point near k = (0, 0.31, 0.28). Spin–orbit coupling, which is left out, may narrow this gap. In our tests on 266 insulators with bismuth, pooled over methods from PBE and r²SCAN to hybrids and G₀W₀, it took 0.45 eV off the gap in the median, and up to 1.7. Here k is in the reciprocal axes of the conventional cell."]}, "run_times": {"this_calculation": ["PBE single point, 2 runs (30 atoms): 24 s (72 k-points) and 26 s (36 k-points, spin-polarised) on 4 vCPUs (Intel Xeon).", "PBE relaxation (30 atoms, 36 k-points, 7 steps): 8 s on 16 vCPUs (AMD EPYC).", "PBE single point with band energies, 3 runs (30 atoms, 36 k-points): from 9 s (bands at 35 k-points) to 17 s (bands at 61 k-points) on 16 vCPUs, summing to 37 s.", "Together these used 15 vCPU-minutes."]}}